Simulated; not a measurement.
{"material": "amorphous Nd₀.₇Al₀.₃O₁.₀₉N₀.₂₇ on InGaSb₂", "family": "amorphous insulators on silicon, germanium and other cubic channels", "design": {"channel": "InGaSb2", "host": "Nd", "guest": "Al", "share": 0.3, "nitrogen": 0.2}, "what": "one periodic stack of amorphous Nd₀.₇Al₀.₃O₁.₀₉N₀.₂₇ and InGaSb₂(001), with two interfaces", "formula": "Al21Ga24In24Nd49N22O84Sb40", "method": "A stack is periodic, with two abrupt interfaces on InGaSb₂(001), and has no native oxide, interlayer, hydrogen or fixed charge. Both of the channel's faces end in Ga and In. The insulator has just enough extra anions to take the electrons of the faces' cut bonds. The channel is an unstrained, ordered cell of eight atoms, and not a random alloy. The insulator was melted and quenched between the faces by the learned potential PET-MAD, with every mass set to 25 u, under restraints that keep the channel whole, its back bonds free of anions, the anions apart and the film unpolarised. Then r²SCAN relaxed it for up to about eight steps at one k-point, with the channel's inner planes held, and lined up the two sides by the potentials at their atoms. The insulator's edges are medians over 6 cells of the glass alone, which PET-MAD quenched and r²SCAN relaxed. They are from PBE0 with 1/ε∞ of exact exchange, in one snapshot of PET-MAD's zero-point and 300 K vibrations. The channel's edges are HSE06's at r²SCAN's lattice, with the valence edge raised as spin–orbit coupling raises r²SCAN's. The code is our DFT code, but for the channel's lattice and spin–orbit shift and the glass's ε∞, which are VASP's.", "check_against_measurements": {"summary": "This method failed its check, against internal photoemission from one group on 12 channels and photoemission from seven groups on silicon. Between channels, a change in the insulator's conduction edge over the channel's valence edge was 0.68 eV off (root mean square), where 0.5 was allowed and predicting no change gives 0.70. A change of insulator was 0.69 eV off for electrons, against 0.64, and 0.87 for holes, against 0.92. Without silica, both were about twice as far off as predicting no change. Against internal photoemission, the conduction edges of insulators other than silica lay 0.5 eV too low on silicon, on average, and 0.5 eV too high on germanium. Barriers for holes were 0.7 eV too high on average, and Al₂O₃'s and HfO₂'s on silicon 0.9 to 2.3 eV too high. Nine of the alloy channels weren't compared, SiGe among them. The channel's gap, which the barrier for electrons subtracts, is unchecked, as are the density, the permittivity and the bonds.", "properties": {}}, "known_limit": "Where our DFT code holds a lanthanide's 4f shell in the core, it uses pslibrary's PAW files with an added f projector. That projector was set by agreement with VASP, so a repeat in VASP isn't wholly independent.", "caveats": ["The potential feels no long-range field, and it sets where the ions near the interface end up, and so the interface's dipole. Melting eight pairs again in r²SCAN moved their mean barriers by up to 0.7 eV, and the standard errors leave that out.", "A stack has a gap if r²SCAN gives it over 0.3 eV at its one k-point. The others are averaged in, and the mean is unsound if they are the majority.", "The learned potential treated Nd as La. DFT has Nd with its 4f shell in the core, so the edges leave out any 4f levels.", "By our own rule, a cell is partly crystallised if its cations' strongest Bragg peak is over half a perfect crystal's. Glassy ones have 0.15 to 0.4 of it, and some lie between.", "The hybrid's gaps of these glasses can miss those of real films by about 2 eV either way. Silica's is 9.9 eV against a measured 8.9 (Afanas'ev and Stesmans, 2000)."], "caution": "Some of these results are doubtful; see the notes after them.", "this_stack": {"electron_barrier_ev": 2.443, "hole_barrier_ev": 1.402, "r2scan_gap_at_one_k_point_ev": 0.131}, "mean_of_all_stacks": {"electron_barrier_ev": 2.361, "hole_barrier_ev": 1.483, "percent_with_a_gap": 70.0}, "partly_crystallised": false, "strongest_bragg_peak_of_the_cations": 0.174, "mean_atom_of_the_channel_faces": {"bonds_to_insulator_anions": 1.875, "bonds_to_insulator_cations": 0.125, "bonds_along_the_face": 0.125, "share_with_under_four_bonds": 0.125}, "largest_force_left_ev_angstrom": 0.117, "quench_ps": 13.8, "structure_from_learned_potential": {"lattice_angstrom": [[12.697, 0.0, 0.0], [0.0, 12.697, 0.0], [0.0, 0.0, 35.335]], "sites_fractional": [["Ga", 0.9971, 0.0269, 0.446], ["In", 0.3441, 0.2689, 0.4593], ["Ga", 0.0449, 0.5392, 0.4396], ["In", 0.1919, 0.6942, 0.4425], ["Ga", 0.5143, 0.9996, 0.4435], ["In", 0.6954, 0.2167, 0.4483], ["Ga", 0.5121, 0.49, 0.4488], ["In", 0.7179, 0.6842, 0.4608], ["Sb", 0.1397, 0.3642, 0.4083], ["Sb", 0.3916, 0.1252, 0.4004], ["Sb", 0.1102, 0.8781, 0.4041], ["Sb", 0.3846, 0.6253, 0.4058], ["Sb", 0.6174, 0.3718, 0.3999], ["Sb", 0.8728, 0.1422, 0.4029], ["Sb", 0.6259, 0.8511, 0.4054], ["Sb", 0.8815, 0.6323, 0.4055], ["Ga", 0.0073, 0.2577, 0.3604], ["In", 0.2468, 0.9982, 0.3592], ["Ga", 0.996, 0.7531, 0.3591], ["In", 0.2528, 0.5001, 0.3602], ["Ga", 0.5014, 0.2514, 0.3564], ["In", 0.7479, 0.9964, 0.3608], ["Ga", 0.4972, 0.7473, 0.3594], ["In", 0.7558, 0.503, 0.3594], ["Sb", 0.1164, 0.125, 0.3144], ["Sb", 0.3836, 0.375, 0.3144], ["Sb", 0.1164, 0.625, 0.3144], ["Sb", 0.3836, 0.875, 0.3144], ["Sb", 0.6164, 0.125, 0.3144], ["Sb", 0.8836, 0.375, 0.3144], ["Sb", 0.6164, 0.625, 0.3144], ["Sb", 0.8836, 0.875, 0.3144], ["Ga", 0.0, 0.0, 0.2695], ["In", 0.25, 0.25, 0.2695], ["Ga", 0.0, 0.5, 0.2695], ["In", 0.25, 0.75, 0.2695], ["Ga", 0.5, 0.0, 0.2695], ["In", 0.75, 0.25, 0.2695], ["Ga", 0.5, 0.5, 0.2695], ["In", 0.75, 0.75, 0.2695], ["Sb", 0.1164, 0.375, 0.2246], ["Sb", 0.3836, 0.125, 0.2246], ["Sb", 0.1164, 0.875, 0.2246], ["Sb", 0.3836, 0.625, 0.2246], ["Sb", 0.6164, 0.375, 0.2246], ["Sb", 0.8836, 0.125, 0.2246], ["Sb", 0.6164, 0.875, 0.2246], ["Sb", 0.8836, 0.625, 0.2246], ["Ga", 0.0, 0.25, 0.1797], ["In", 0.25, 0.0, 0.1797], ["Ga", 0.0, 0.75, 0.1797], ["In", 0.25, 0.5, 0.1797], ["Ga", 0.5, 0.25, 0.1797], ["In", 0.75, 0.0, 0.1797], ["Ga", 0.5, 0.75, 0.1797], ["In", 0.75, 0.5, 0.1797], ["Sb", 0.1164, 0.125, 0.1348], ["Sb", 0.3836, 0.375, 0.1348], ["Sb", 0.1164, 0.625, 0.1348], ["Sb", 0.3836, 0.875, 0.1348], ["Sb", 0.6164, 0.125, 0.1348], ["Sb", 0.8836, 0.375, 0.1348], ["Sb", 0.6164, 0.625, 0.1348], ["Sb", 0.8836, 0.875, 0.1348], ["Ga", 0.0036, 0.9946, 0.088], ["In", 0.2503, 0.2519, 0.0884], ["Ga", 0.0065, 0.4928, 0.0919], ["In", 0.2603, 0.7403, 0.0877], ["Ga", 0.4969, 0.0043, 0.091], ["In", 0.7634, 0.2409, 0.0907], ["Ga", 0.4979, 0.5023, 0.0889], ["In", 0.7501, 0.7547, 0.0907], ["Sb", 0.1067, 0.367, 0.0444], ["Sb", 0.398, 0.1332, 0.0431], ["Sb", 0.132, 0.8734, 0.0434], ["Sb", 0.3872, 0.6165, 0.0364], ["Sb", 0.6428, 0.3891, 0.0511], ["Sb", 0.892, 0.1244, 0.0401], ["Sb", 0.6233, 0.8921, 0.0465], ["Sb", 0.9116, 0.6412, 0.0512], ["Ga", 0.0237, 0.2197, 0.9907], ["In", 0.2432, 0.0235, 0.001], ["Ga", 0.0588, 0.7122, 0.0009], ["In", 0.2245, 0.4891, 0.9951], ["Ga", 0.5506, 0.2466, 0.008], ["In", 0.7346, 0.0323, 0.9962], ["Ga", 0.528, 0.7572, 0.002], ["In", 0.7516, 0.5525, 0.0111], ["N", 0.1103, 0.5867, 0.8174], ["N", 0.1359, 0.1259, 0.9754], ["O", 0.5885, 0.2641, 0.8439], ["O", 0.1867, 0.6663, 0.6857], ["Nd", 0.0719, 0.9577, 0.7088], ["O", 0.7276, 0.4374, 0.589], ["N", 0.2593, 0.3604, 0.9496], ["O", 0.4587, 0.7789, 0.5574], ["Nd", 0.4338, 0.7505, 0.4957], ["O", 0.9782, 0.8577, 0.5631], ["O", 0.4007, 0.8056, 0.8653], ["O", 0.0732, 0.3684, 0.5391], ["Al", 0.5576, 0.8015, 0.6586], ["O", 0.0643, 0.1873, 0.6662], ["O", 0.9385, 0.3986, 0.864], ["Nd", 0.2884, 0.7863, 0.6464], ["O", 0.1104, 0.5869, 0.5492], ["Al", 0.7159, 0.0445, 0.5735], ["O", 0.5219, 0.632, 0.9001], ["Al", 0.421, 0.4441, 0.5262], ["O", 0.1026, 0.2246, 0.8107], ["N", 0.6118, 0.5663, 0.4768], ["O", 0.8019, 0.0638, 0.5313], ["Al", 0.11, 0.1026, 0.6305], ["Al", 0.446, 0.3675, 0.696], ["O", 0.4188, 0.1925, 0.9306], ["N", 0.6558, 0.8421, 0.6939], ["Nd", 0.449, 0.062, 0.6505], ["N", 0.1508, 0.6266, 0.9676], ["Nd", 0.0115, 0.2189, 0.87], ["O", 0.1687, 0.3123, 0.6024], ["Nd", 0.6059, 0.5144, 0.9396], ["Nd", 0.9463, 0.5688, 0.8384], ["Nd", 0.9902, 0.3659, 0.677], ["O", 0.1705, 0.9508, 0.5349], ["Nd", 0.3466, 0.1098, 0.7551], ["O", 0.6757, 0.3097, 0.6537], ["Nd", 0.9974, 0.0327, 0.5373], ["Nd", 0.5565, 0.0856, 0.8309], ["O", 0.9494, 0.3497, 0.6092], ["O", 0.4243, 0.3046, 0.6517], ["O", 0.2294, 0.8814, 0.697], ["O", 0.6261, 0.0639, 0.8947], ["Nd", 0.9955, 0.6615, 0.6638], ["Al", 0.4357, 0.577, 0.6624], ["N", 0.4322, 0.941, 0.4828], ["Nd", 0.2824, 0.2018, 0.5713], ["O", 0.633, 0.7876, 0.7835], ["N", 0.1534, 0.4511, 0.6601], ["O", 0.9782, 0.7615, 0.9572], ["O", 0.8233, 0.3591, 0.7097], ["Nd", 0.1374, 0.987, 0.9148], ["Nd", 0.5113, 0.3168, 0.7808], ["O", 0.3295, 0.1584, 0.5049], ["O", 0.383, 0.2683, 0.7246], ["Nd", 0.834, 0.8151, 0.7544], ["O", 0.7672, 0.0264, 0.7305], ["Al", 0.1663, 0.238, 0.9424], ["O", 0.2132, 0.537, 0.7442], ["O", 0.7487, 0.7959, 0.8872], ["N", 0.0729, 0.1161, 0.4787], ["N", 0.4615, 0.8897, 0.6307], ["O", 0.1517, 0.7777, 0.9037], ["O", 0.9029, 0.7942, 0.6305], ["O", 0.7833, 0.952, 0.9483], ["O", 0.895, 0.5117, 0.5543], ["Nd", 0.0872, 0.6753, 0.7539], ["O", 0.4895, 0.8263, 0.9569], ["O", 0.9291, 0.2272, 0.5443], ["N", 0.1758, 0.1648, 0.8965], ["O", 0.2525, 0.7781, 0.4899], ["Nd", 0.7073, 0.4779, 0.6725], ["O", 0.7476, 0.5872, 0.7295], ["O", 0.391, 0.1966, 0.8089], ["Al", 0.8537, 0.3274, 0.7566], ["O", 0.6202, 0.7615, 0.6111], ["O", 0.2931, 0.6037, 0.8866], ["O", 0.2981, 0.9446, 0.9474], ["O", 0.8697, 0.4453, 0.7829], ["N", 0.6172, 0.9513, 0.5576], ["Al", 0.0868, 0.2051, 0.7606], ["O", 0.3417, 0.3757, 0.5592], ["Nd", 0.6753, 0.211, 0.7076], ["Al", 0.0179, 0.4977, 0.5321], ["O", 0.7432, 0.263, 0.7756], ["Nd", 0.233, 0.2781, 0.6748], ["Nd", 0.1371, 0.7699, 0.5435], ["O", 0.0125, 0.5912, 0.901], ["O", 0.2514, 0.1112, 0.6349], ["O", 0.5439, 0.5146, 0.6403], ["O", 0.6343, 0.6682, 0.9866], ["Nd", 0.5872, 0.6358, 0.7595], ["Nd", 0.9969, 0.2844, 0.4846], ["Nd", 0.7924, 0.9883, 0.8838], ["Nd", 0.5057, 0.0796, 0.5261], ["N", 0.7207, 0.3862, 0.9057], ["O", 0.3542, 0.6055, 0.6216], ["O", 0.468, 0.7056, 0.6771], ["Al", 0.8627, 0.4545, 0.5988], ["O", 0.2561, 0.3904, 0.8565], ["Nd", 0.2141, 0.7284, 0.8442], ["O", 0.395, 0.5816, 0.5313], ["Nd", 0.7599, 0.3439, 0.8413], ["Nd", 0.3467, 0.7431, 0.9299], ["N", 0.3854, 0.455, 0.7896], ["N", 0.9683, 0.7966, 0.7118], ["Nd", 0.7168, 0.4662, 0.5233], ["N", 0.6152, 0.0878, 0.4696], ["Nd", 0.835, 0.0915, 0.7888], ["O", 0.7081, 0.9874, 0.8183], ["Al", 0.8686, 0.5516, 0.7494], ["Al", 0.2237, 0.533, 0.6929], ["Al", 0.7941, 0.2039, 0.5376], ["O", 0.9203, 0.9422, 0.4786], ["Nd", 0.2485, 0.9947, 0.4817], ["O", 0.9473, 0.2245, 0.7546], ["O", 0.8291, 0.1778, 0.8516], ["Al", 0.037, 0.2821, 0.5791], ["O", 0.689, 0.1844, 0.5701], ["O", 0.9855, 0.4833, 0.4834], ["Nd", 0.3289, 0.2194, 0.8698], ["N", 0.7426, 0.7623, 0.5128], ["N", 0.1538, 0.0765, 0.7526], ["O", 0.4178, 0.0331, 0.874], ["Nd", 0.788, 0.7563, 0.95], ["Nd", 0.5955, 0.9502, 0.7454], ["O", 0.4004, 0.6711, 0.7592], ["Al", 0.0691, 0.691, 0.9291], ["O", 0.1797, 0.8188, 0.7834], ["Nd", 0.1712, 0.4747, 0.9026], ["O", 0.9753, 0.5435, 0.7176], ["O", 0.5699, 0.382, 0.7187], ["N", 0.7855, 0.5658, 0.953], ["O", 0.9942, 0.0219, 0.8684], ["Nd", 0.7445, 0.9356, 0.4872], ["Al", 0.5353, 0.8629, 0.5867], ["Al", 0.354, 0.5417, 0.7508], ["O", 0.1255, 0.7771, 0.6119], ["Nd", 0.3361, 0.8375, 0.7474], ["O", 0.618, 0.144, 0.9768], ["O", 0.0811, 0.1442, 0.5834], ["Nd", 0.4728, 0.0141, 0.9385], ["O", 0.7995, 0.9769, 0.6035], ["Nd", 0.5948, 0.7484, 0.8548], ["Nd", 0.7864, 0.7965, 0.5757], ["N", 0.3726, 0.4981, 0.6991], ["O", 0.4578, 0.3853, 0.9021], ["O", 0.0488, 0.9773, 0.6364], ["O", 0.8743, 0.5245, 0.6418], ["O", 0.4549, 0.1516, 0.5868], ["O", 0.6282, 0.0763, 0.6667], ["N", 0.026, 0.2963, 0.9427], ["Nd", 0.51, 0.6103, 0.5817], ["Nd", 0.2195, 0.4826, 0.5933], ["O", 0.9499, 0.9458, 0.7769], ["O", 0.4072, 0.9502, 0.7998], ["O", 0.5488, 0.4391, 0.549], ["O", 0.5571, 0.1333, 0.7599], ["O", 0.4293, 0.9787, 0.7166], ["Al", 0.0125, 0.862, 0.6123], ["Al", 0.3988, 0.3283, 0.9439], ["Nd", 0.6099, 0.2449, 0.9149], ["Nd", 0.7771, 0.9533, 0.6676], ["Nd", 0.5661, 0.3144, 0.6044], ["Al", 0.3626, 0.9311, 0.8475], ["O", 0.5859, 0.5902, 0.8224], ["O", 0.2255, 0.9319, 0.8538], ["O", 0.1416, 0.3116, 0.7352], ["O", 0.7677, 0.289, 0.4988], ["Nd", 0.8909, 0.4337, 0.9305], ["O", 0.5125, 0.3487, 0.9718], ["Nd", 0.1011, 0.9901, 0.8104], ["N", 0.4262, 0.3978, 0.4771], ["Nd", 0.193, 0.4091, 0.7946], ["Nd", 0.4315, 0.5087, 0.8553], ["O", 0.9053, 0.6594, 0.7802]]}, "structure_after_r2scan": {"lattice_angstrom": [[12.697, 0.0, 0.0], [0.0, 12.697, 0.0], [0.0, 0.0, 35.335]], "sites_fractional": [["Ga", 0.9971, 0.0234, 0.4486], ["In", 0.3376, 0.2535, 0.4649], ["Ga", 0.0414, 0.5305, 0.4427], ["In", 0.1878, 0.6872, 0.4448], ["Ga", 0.5083, 0.9878, 0.4489], ["In", 0.6903, 0.2032, 0.4511], ["Ga", 0.5062, 0.4794, 0.4547], ["In", 0.7121, 0.6707, 0.4698], ["Sb", 0.1349, 0.3579, 0.409], ["Sb", 0.3886, 0.1195, 0.4031], ["Sb", 0.1081, 0.8743, 0.4061], ["Sb", 0.3838, 0.6196, 0.4084], ["Sb", 0.6149, 0.3663, 0.4037], ["Sb", 0.8715, 0.1375, 0.404], ["Sb", 0.6239, 0.8489, 0.4067], ["Sb", 0.8754, 0.6268, 0.4085], ["Ga", 0.0039, 0.2551, 0.3613], ["In", 0.2441, 0.9943, 0.3608], ["Ga", 0.9917, 0.749, 0.361], ["In", 0.2502, 0.4958, 0.3618], ["Ga", 0.4986, 0.2485, 0.3586], ["In", 0.7457, 0.9927, 0.3619], ["Ga", 0.4942, 0.7435, 0.3609], ["In", 0.7519, 0.4987, 0.3612], ["Sb", 0.1164, 0.125, 0.3144], ["Sb", 0.3836, 0.375, 0.3144], ["Sb", 0.1164, 0.625, 0.3144], ["Sb", 0.3836, 0.875, 0.3144], ["Sb", 0.6164, 0.125, 0.3144], ["Sb", 0.8836, 0.375, 0.3144], ["Sb", 0.6164, 0.625, 0.3144], ["Sb", 0.8836, 0.875, 0.3144], ["Ga", 0.0, 0.0, 0.2695], ["In", 0.25, 0.25, 0.2695], ["Ga", 0.0, 0.5, 0.2695], ["In", 0.25, 0.75, 0.2695], ["Ga", 0.5, 0.0, 0.2695], ["In", 0.75, 0.25, 0.2695], ["Ga", 0.5, 0.5, 0.2695], ["In", 0.75, 0.75, 0.2695], ["Sb", 0.1164, 0.375, 0.2246], ["Sb", 0.3836, 0.125, 0.2246], ["Sb", 0.1164, 0.875, 0.2246], ["Sb", 0.3836, 0.625, 0.2246], ["Sb", 0.6164, 0.375, 0.2246], ["Sb", 0.8836, 0.125, 0.2246], ["Sb", 0.6164, 0.875, 0.2246], ["Sb", 0.8836, 0.625, 0.2246], ["Ga", 0.0, 0.25, 0.1797], ["In", 0.25, 0.0, 0.1797], ["Ga", 0.0, 0.75, 0.1797], ["In", 0.25, 0.5, 0.1797], ["Ga", 0.5, 0.25, 0.1797], ["In", 0.75, 0.0, 0.1797], ["Ga", 0.5, 0.75, 0.1797], ["In", 0.75, 0.5, 0.1797], ["Sb", 0.1164, 0.125, 0.1348], ["Sb", 0.3836, 0.375, 0.1348], ["Sb", 0.1164, 0.625, 0.1348], ["Sb", 0.3836, 0.875, 0.1348], ["Sb", 0.6164, 0.125, 0.1348], ["Sb", 0.8836, 0.375, 0.1348], ["Sb", 0.6164, 0.625, 0.1348], ["Sb", 0.8836, 0.875, 0.1348], ["Ga", 0.9978, 0.9964, 0.0868], ["In", 0.2484, 0.2533, 0.0878], ["Ga", 0.0035, 0.4954, 0.0922], ["In", 0.2548, 0.7452, 0.0861], ["Ga", 0.4941, 0.0058, 0.0904], ["In", 0.7553, 0.2492, 0.0894], ["Ga", 0.4938, 0.5042, 0.0871], ["In", 0.7473, 0.7581, 0.0901], ["Sb", 0.099, 0.3665, 0.0456], ["Sb", 0.3834, 0.1254, 0.042], ["Sb", 0.1177, 0.8709, 0.0412], ["Sb", 0.3739, 0.6146, 0.0349], ["Sb", 0.6307, 0.3882, 0.0466], ["Sb", 0.8742, 0.1211, 0.0398], ["Sb", 0.6145, 0.8901, 0.046], ["Sb", 0.8979, 0.6336, 0.0506], ["Ga", 0.0035, 0.2231, 0.993], ["In", 0.2209, 0.0246, 0.9969], ["Ga", 0.0342, 0.7099, 0.9988], ["In", 0.1994, 0.4897, 0.9912], ["Ga", 0.5279, 0.2452, 0.0057], ["In", 0.7123, 0.0327, 0.9932], ["Ga", 0.5124, 0.7599, 0.0012], ["In", 0.737, 0.5563, 0.0067], ["N", 0.0966, 0.5696, 0.819], ["N", 0.1185, 0.1373, 0.9772], ["O", 0.564, 0.2617, 0.8427], ["O", 0.1765, 0.6562, 0.6865], ["Nd", 0.066, 0.937, 0.7054], ["O", 0.7137, 0.4248, 0.5939], ["N", 0.2352, 0.3667, 0.9467], ["O", 0.4518, 0.7605, 0.5619], ["Nd", 0.4191, 0.7336, 0.5014], ["O", 0.9673, 0.853, 0.565], ["O", 0.3783, 0.8041, 0.8632], ["O", 0.0643, 0.3545, 0.5427], ["Al", 0.551, 0.7864, 0.6624], ["O", 0.0515, 0.179, 0.666], ["O", 0.917, 0.384, 0.8619], ["Nd", 0.2809, 0.7678, 0.646], ["O", 0.0937, 0.5731, 0.556], ["Al", 0.7074, 0.0303, 0.5756], ["O", 0.4947, 0.6381, 0.9013], ["Al", 0.4103, 0.43, 0.5306], ["O", 0.1117, 0.2319, 0.8108], ["N", 0.5998, 0.5582, 0.4859], ["O", 0.7959, 0.0465, 0.5351], ["Al", 0.0988, 0.0905, 0.632], ["Al", 0.4262, 0.3536, 0.6966], ["O", 0.3909, 0.1989, 0.9255], ["N", 0.6496, 0.8346, 0.6974], ["Nd", 0.4222, 0.0423, 0.653], ["N", 0.1247, 0.6262, 0.9655], ["Nd", 0.9932, 0.2083, 0.8604], ["O", 0.1583, 0.2985, 0.6059], ["Nd", 0.5887, 0.5104, 0.9352], ["Nd", 0.9295, 0.5523, 0.835], ["Nd", 0.9754, 0.356, 0.6774], ["O", 0.1601, 0.9372, 0.5378], ["Nd", 0.3254, 0.0991, 0.7555], ["O", 0.6588, 0.296, 0.6567], ["Nd", 0.9928, 0.0217, 0.5383], ["Nd", 0.525, 0.0859, 0.8305], ["O", 0.9353, 0.3285, 0.6111], ["O", 0.4045, 0.297, 0.6516], ["O", 0.2247, 0.8698, 0.6954], ["O", 0.5947, 0.0645, 0.8941], ["Nd", 0.9933, 0.6367, 0.6628], ["Al", 0.4281, 0.5639, 0.6651], ["N", 0.4252, 0.926, 0.4872], ["Nd", 0.2741, 0.1893, 0.5746], ["O", 0.5856, 0.7868, 0.7838], ["N", 0.1352, 0.4468, 0.6597], ["O", 0.9481, 0.7533, 0.9564], ["O", 0.8135, 0.3389, 0.7123], ["Nd", 0.1164, 0.9843, 0.9067], ["Nd", 0.4853, 0.3074, 0.7814], ["O", 0.3226, 0.1414, 0.5101], ["O", 0.3567, 0.2564, 0.7243], ["Nd", 0.8218, 0.7938, 0.7435], ["O", 0.7391, 0.0393, 0.7303], ["Al", 0.1369, 0.2436, 0.9413], ["O", 0.1966, 0.5244, 0.7437], ["O", 0.7148, 0.8014, 0.8842], ["N", 0.0746, 0.1097, 0.4819], ["N", 0.4521, 0.8715, 0.6348], ["O", 0.108, 0.7739, 0.898], ["O", 0.906, 0.7622, 0.6283], ["O", 0.76, 0.9495, 0.9464], ["O", 0.8794, 0.4859, 0.5549], ["Nd", 0.0699, 0.6571, 0.7532], ["O", 0.4689, 0.8362, 0.9586], ["O", 0.9231, 0.2084, 0.5457], ["N", 0.1409, 0.1673, 0.8963], ["O", 0.2413, 0.7631, 0.4949], ["Nd", 0.6975, 0.461, 0.6723], ["O", 0.7249, 0.5722, 0.7295], ["O", 0.3667, 0.1878, 0.8087], ["Al", 0.8392, 0.3118, 0.7596], ["O", 0.613, 0.7458, 0.6149], ["O", 0.273, 0.6023, 0.8846], ["O", 0.2715, 0.9538, 0.9437], ["O", 0.8493, 0.4345, 0.7842], ["N", 0.6056, 0.9387, 0.5624], ["Al", 0.0727, 0.1946, 0.763], ["O", 0.3294, 0.359, 0.5619], ["Nd", 0.6521, 0.208, 0.7128], ["Al", 0.0074, 0.4828, 0.5354], ["O", 0.7234, 0.252, 0.7771], ["Nd", 0.2147, 0.27, 0.6742], ["Nd", 0.1171, 0.7578, 0.5451], ["O", 0.9844, 0.5787, 0.8995], ["O", 0.2392, 0.0997, 0.6382], ["O", 0.5366, 0.5031, 0.6434], ["O", 0.6201, 0.6735, 0.9844], ["Nd", 0.5641, 0.6307, 0.7588], ["Nd", 0.9894, 0.2738, 0.489], ["Nd", 0.754, 0.9895, 0.8817], ["Nd", 0.498, 0.0618, 0.5305], ["N", 0.6973, 0.3802, 0.9036], ["O", 0.346, 0.5924, 0.6244], ["O", 0.4657, 0.6888, 0.6824], ["Al", 0.8505, 0.4347, 0.6007], ["O", 0.2452, 0.3876, 0.8562], ["Nd", 0.1891, 0.7216, 0.8442], ["O", 0.382, 0.5659, 0.5359], ["Nd", 0.7415, 0.3274, 0.8406], ["Nd", 0.3507, 0.7359, 0.9238], ["N", 0.3679, 0.447, 0.7903], ["N", 0.9712, 0.777, 0.7104], ["Nd", 0.7024, 0.4413, 0.5287], ["N", 0.6107, 0.0761, 0.4748], ["Nd", 0.8076, 0.0746, 0.789], ["O", 0.6711, 0.9826, 0.8185], ["Al", 0.8475, 0.5374, 0.7489], ["Al", 0.2117, 0.5229, 0.6924], ["Al", 0.7876, 0.1871, 0.5398], ["O", 0.9167, 0.9392, 0.4798], ["Nd", 0.242, 0.9824, 0.4865], ["O", 0.9316, 0.21, 0.7694], ["O", 0.8035, 0.1632, 0.8528], ["Al", 0.0301, 0.2669, 0.582], ["O", 0.6801, 0.1709, 0.5718], ["O", 0.9875, 0.4698, 0.4861], ["Nd", 0.2926, 0.2137, 0.8667], ["N", 0.7413, 0.7596, 0.5174], ["N", 0.1301, 0.0605, 0.7549], ["O", 0.3868, 0.0314, 0.8721], ["Nd", 0.7618, 0.7565, 0.9442], ["Nd", 0.5759, 0.9457, 0.7483], ["O", 0.3798, 0.6611, 0.7593], ["Al", 0.0381, 0.6843, 0.9265], ["O", 0.16, 0.8008, 0.7822], ["Nd", 0.1503, 0.4757, 0.8982], ["O", 0.9564, 0.5299, 0.718], ["O", 0.5479, 0.3656, 0.7211], ["N", 0.7663, 0.5654, 0.9489], ["O", 0.9798, 0.0198, 0.8595], ["Nd", 0.7424, 0.9259, 0.4897], ["Al", 0.5264, 0.8461, 0.5905], ["Al", 0.3367, 0.5318, 0.7508], ["O", 0.1264, 0.7718, 0.6106], ["Nd", 0.32, 0.8266, 0.7479], ["O", 0.5916, 0.1414, 0.974], ["O", 0.0762, 0.1295, 0.5844], ["Nd", 0.4448, 0.0201, 0.9348], ["O", 0.7883, 0.9646, 0.6074], ["Nd", 0.5687, 0.7499, 0.8494], ["Nd", 0.7777, 0.7922, 0.5819], ["N", 0.3575, 0.4857, 0.7001], ["O", 0.4458, 0.3953, 0.9021], ["O", 0.039, 0.9643, 0.6389], ["O", 0.8657, 0.5024, 0.6442], ["O", 0.4424, 0.1359, 0.5899], ["O", 0.5927, 0.0779, 0.67], ["N", 0.0002, 0.3062, 0.9476], ["Nd", 0.5009, 0.594, 0.5851], ["Nd", 0.2102, 0.4683, 0.5947], ["O", 0.9082, 0.9251, 0.7758], ["O", 0.3814, 0.9461, 0.7982], ["O", 0.5354, 0.4229, 0.5549], ["O", 0.5325, 0.1272, 0.7624], ["O", 0.4129, 0.9691, 0.7194], ["Al", 0.0063, 0.8482, 0.6136], ["Al", 0.3749, 0.3334, 0.9403], ["Nd", 0.5786, 0.2471, 0.9114], ["Nd", 0.7321, 0.9728, 0.6692], ["Nd", 0.5501, 0.2954, 0.6081], ["Al", 0.3356, 0.9286, 0.8451], ["O", 0.562, 0.5876, 0.822], ["O", 0.1991, 0.9256, 0.851], ["O", 0.1131, 0.2992, 0.7332], ["O", 0.7627, 0.2763, 0.5019], ["Nd", 0.8691, 0.4285, 0.9252], ["O", 0.4885, 0.347, 0.97], ["Nd", 0.0689, 0.9564, 0.8043], ["N", 0.4206, 0.3837, 0.4816], ["Nd", 0.1801, 0.4017, 0.7939], ["Nd", 0.4083, 0.5067, 0.8536], ["O", 0.8857, 0.6483, 0.7785]]}, "definitions": "The barrier for holes is the channel's valence edge less the insulator's, and that for electrons is the insulator's conduction edge less the channel's. By our own rule, the glass's valence edge passes over one filled level for every 20 anions, which in oxides usually puts it 0.2 to 0.7 eV under the highest, and with nitrogen can put it further. Its conduction edge passes over up to as many empty levels that are spread over fewer than ten atoms.", "notes_on_the_results": {"caveats": ["The channel has next to no gap in this calculation, and any that the real one has would lower the barrier for electrons."]}, "run_times": ["r²SCAN and HSE06 on the channel's crystal in our DFT code (8 atoms): 296 s on 16 vCPUs (Intel Xeon).", "melt, quench and vibrations of the glass with PET-MAD, 6 runs (104 atoms): 889 to 1,628 s each on 4 vCPUs (Intel Xeon).", "r²SCAN relaxation of the glass in our DFT code, 6 runs (104 atoms): 188 to 490 s each on 16 vCPUs (AMD EPYC).", "levels of the glass in our DFT code, once with HSE06 and twice with dielectric-dependent PBE0, 6 runs (104 atoms): 251 to 477 s each on 16 vCPUs (AMD EPYC).", "melt and quench of the insulator on the channel with PET-MAD, 10 runs (264 atoms): 1,283 to 1,765 s each on 16 vCPUs (AMD EPYC).", "r²SCAN relaxation of the stack in our DFT code, 10 runs (264 atoms): 580 to 1,126 s each on 16 vCPUs (AMD EPYC, Intel Xeon)."]}